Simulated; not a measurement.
{"formula": "YIrH3", "space_group": "Cmcm", "property": "relaxed structure and formation energy", "method": {"name": "r²SCAN", "program": "dft", "known_error": "On compounds other than oxides and halides in our tests, it missed measured formation enthalpies by 0.06 eV per atom and volumes by 1.6% on average. Its competing phases and elements may have used any of our builds. Put on one zero, their energies agreed within 0.13 meV per atom in nine of ten, but about one magnetic run in fifty ended in another state."}, "notes": ["A learned potential took the relaxation's first steps, and DFT finished it. No distortion of lower symmetry was looked for, except any that an order of spins or orbitals brings, so the crystal may be unstable against one.", "The values with spin–orbit coupling rest on a further run, with no atom moved. All the others leave it out.", "The hull is built from a list of measured and predicted phases of these elements, in the same method. Most of those were relaxed by a learned potential and then loosely by DFT, which in a few left the potential's cell as it was.", "In our tests the cohesive energies of 22 transition metals missed by 0.4 eV per atom on average, and a compound carries its elements' errors in proportion.", "The states at the Fermi level are averaged over about 0.1 eV.", "The formation energy leaves out zero-point energy, which matters with so much hydrogen.", "A label such as H1 counts that element's sites, in the structure's order.", "The formation energy is relative to hcp Y (ferromagnetic in r²SCAN, unlike the real metal; the moments lower that metal by about 40 meV per Y atom), fcc Ir and H₂ molecules.", "Our list of phases has no other structure of this formula, so none was compared."], "values": {"formation_energy_eV_per_atom": -0.722, "energy_above_hull_meV_per_atom": 0, "cohesive_energy_eV_per_atom": 4.37, "band_gap_eV": 0.0, "states_at_fermi_level_per_eV_per_atom": 0.08, "unenhanced_sommerfeld_coefficient_mJ_per_K2_per_mol_of_atoms": 0.19, "density_g_per_cm3": 9.33, "volume_Å3_per_atom": 10.12, "magnetic_order": "none", "formation_energy_with_spin_orbit_eV_per_atom": -0.714, "band_gap_with_spin_orbit_eV": 0.0, "states_at_fermi_level_with_spin_orbit_per_eV_per_atom": 0.08, "dimensions_of_bonding": 3, "is_polar": false, "nearest_neighbours_Å": {"Ir–H": 1.66, "Y–H": 2.35}, "neighbours": {"Y": "9 H at 2.35 to 2.43 Å and 7 Ir (6 at 3.05 and 1 at 3.31 Å)", "Ir": "4 H (2 at 1.66 and 2 at 1.92 Å), 2 Ir at 2.99 Å and 7 Y (6 at 3.05 and 1 at 3.31 Å)", "H1": "2 Ir at 1.92 Å (179° apart) and 3 Y (2 at 2.37 and 1 at 2.38 Å)", "H2": "1 Ir at 1.66 Å and 3 Y (2 at 2.35 and 1 at 2.43 Å)"}, "shortest_distances_of_other_pairs_Å": {"Y–Y": 3.67}, "lowest_mixture_of_other_formulas": [{"formula": "YIrH6", "space_group": "R-3m", "share_of_atoms": 0.533, "formation_energy_eV_per_atom": -0.526, "structure_is_from": "Alexandria"}, {"formula": "YH3", "space_group": "P6_3cm", "share_of_atoms": 0.267, "formation_energy_eV_per_atom": -0.714, "structure_is_from": "the Materials Project"}, {"formula": "YIr2", "space_group": "Fd-3m", "share_of_atoms": 0.2, "formation_energy_eV_per_atom": -0.872, "structure_is_from": "the Materials Project"}], "energy_above_that_mixture_meV_per_atom": -76}, "structure": {"cell": {"a": 3.84, "b": 11.342, "c": 4.647}, "sites": [["Y", "4c", 0, 0.1254, 0.25], ["Ir", "4c", 0, 0.4168, 0.25], ["H", "4c", 0, 0.9159, 0.25], ["H", "8f", 0, 0.3129, 0.5011]], "relaxed_in": "r²SCAN", "before_relaxation": {"source": "a calculated one from the Alexandria database", "space_group": "Cmcm", "cell": {"a": 3.86, "b": 11.32, "c": 4.647}, "sites": [["Y", "4c", 0, 0.1261, 0.25], ["Ir", "4c", 0, 0.4168, 0.25], ["H", "4c", 0, 0.9159, 0.25], ["H", "8f", 0, 0.3118, 0.5056]]}}, "notes_on_the_results": {"notes": ["Through its 9 H, Y shares edges with 8 Y and 5 Ir, and corners with 2 Y and 2 Ir. Through its 4 H, Ir shares edges with 5 Y, and corners with 2 Y and 2 Ir (Ir–H–Ir 179°).", "The relaxed crystal is itself among the listed phases, one from Alexandria.", "No lower state came from starting with parallel spins."]}, "run_times": {"relaxation_and_ground_state": ["The learned potential PET-MAD, first guess at the structure, which DFT may not use (10 atoms): 11 s on 4 vCPUs (Intel Xeon).", "r²SCAN single point, 5 runs (10 atoms): from 4 s (324 k-points, light settings) to 14 s (324 k-points, spin-polarised, light settings) on 4 vCPUs, summing to 42 s.", "r²SCAN relaxation (10 atoms, 420 k-points, 7 steps): 22 s on 4 vCPUs (Intel Xeon).", "r²SCAN single point with band energies (10 atoms, 480 k-points, bands at 318 k-points): 25 s on 4 vCPUs (Intel Xeon Platinum 8488C).", "r²SCAN single point with density of states (10 atoms, 300 k-points, 2,400-point k-mesh for the density of states): 11 s on 4 vCPUs (Intel Xeon Platinum 8488C).", "r²SCAN+SOC single point with density of states (10 atoms, 300 k-points, 2,400-point k-mesh for the density of states): 23 s on 16 vCPUs (Intel Xeon).", "Together these used 14 vCPU-minutes."]}}